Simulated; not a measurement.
{"formula": "SrTiO3", "space_group": "R-3c", "property": "point defect", "of": {"defect": "interstitial H"}, "method": {"name": "HSE06 supercell at one k-point, with the atoms held where r²SCAN left them after a search in PBEsol, and corrected for its size", "program": "VASP 6.6.1, with our DFT code for the band gap and the permittivities, and pydefect 0.10.1 for the correction", "known_error": "Hydrogen's levels were 0.09 eV from measured ones on average in eight semiconductors, though in wide gaps it came out deep where a shallow state is also seen."}, "notes": ["Charges from +1 to −1 were calculated, in a supercell of 60 atoms whose images lie 9.6 Å apart. There, at one mean-value k-point, away from Γ, VASP relaxed ten defect structures with PBEsol, and then, with r²SCAN, the best at each charge that the defect held. A relaxation stops, often at its first step in the second functional, once it is predicted to gain under 4 meV more in the first or 8 meV in the second, and that gain is counted. One that runs out of steps may have up to 50 meV left. The size correction (after Kumagai and Oba) uses a static permittivity taken as over 200. In our DFT code's perturbation theory with r²SCAN a polar vibration is imaginary, at 92i cm⁻¹, so the crystal has no static permittivity of its own, and that vibration is taken as real and very soft.", "Only its likeliest places were calculated, so a lower one may have been missed. Only the nearest neighbours are listed, so longer bonds may be left out.", "A shallow level's depth isn't the hybrid's own, since the model takes its mass and permittivity from the study in r²SCAN. In such a compound of Ti, HSE06's gap may be too wide as well as too narrow, and the levels' depths err with it.", "The remaining notes are on the crystal's structure and ground state.", "The gap in r²SCAN is typically 20 to 30% too narrow, by our tests."], "caution": "Some of these results are doubtful; see the notes after them.", "structure": {"cell": {"a": 5.526, "c": 13.518}, "sites": [["Sr", "6a", 0, 0, 0.25], ["Ti", "6b", 0, 0, 0], ["O", "18e", 0.4815, 0, 0.25]], "relaxed_in": "r²SCAN", "starting_structure": "a calculated one from the Open Quantum Materials Database"}, "values": {"host_band_gap_eV": 3.4, "stable_charges": [1, 0], "transition_levels": [{"charges": "+1/0", "above_valence_band_eV": 3.4, "below_conduction_band_eV": 0.0, "kind": "shallow donor"}]}, "ground_state": {"method": "r²SCAN", "program": "our DFT code", "energy_above_hull_meV_per_atom": 0, "magnetic_order": "none"}, "notes_on_the_results": {"notes": ["By its imaginary polar vibration the perfect crystal would distort at 0 K, and these numbers are for the undistorted form.", "VASP then ran HSE06 on two of the defect's structures and on the perfect cell, with the atoms held. Those are the states that were stable in r²SCAN or might become so, and the hybrid hasn't tested any other charge. The valence-band top is the perfect cell's highest level, moved by r²SCAN's step from its k-point to the true top, and the gap of 3.4 eV is HSE06's by our DFT code.", "As the Fermi level rises through the gap, the defect's charge goes from +1 to 0. (+1/0) is shallow: no deeper state of its electron was found, and a hydrogen-like model with a calculated band mass of 0.86 free-electron masses binds it by under 0.01 eV. No negative state was found to be stable in the gap.", "Counting from the valence-band top, the study from r²SCAN's energies, in the same gap, has (+1/0) shallow, under 0.01 eV from the conduction-band bottom by a hydrogen-like model.", "At a charge of +1, it has 1 O at 0.97 Å.", "In HSE06 some of the charge is in a band at a charge of 0, so that state is left out.", "These further numbers aren't settled. A state at a charge of 0 isn't counted, since some of the charge is in a band. If it is counted, then by HSE06's own states, at +1 and 0, (+1/0) lies 0.14 eV inside the conduction band. The energy of so spread an electron depends on the cell. At its one k-point, the perfect crystal's lowest empty level lies 0.35 eV above the conduction-band bottom, and the electron gains up to 0.18 eV by exchange with itself."]}, "run_times": {"this_property": ["Our DFT code, r²SCAN single point, 2 runs (10 atoms): 6 s (4×4×4 k-mesh) and 6 s (7×7×7 k-mesh) on 4 vCPUs (AMD EPYC).", "Our DFT code, HSE06 single point (10 atoms, 4×4×4 k-mesh): 10 s on 16 vCPUs (AMD EPYC).", "Our DFT code, r²SCAN single point with band energies (10 atoms, 243 k-points, bands at 4 k-points): 7 s on 4 vCPUs (AMD EPYC).", "Our DFT code, r²SCAN DFPT Γ-point phonons, permittivity and Born charges with their ground state (10 atoms, 5×5×5 k-mesh, further k-points of its own for the field's response): 19 s on 16 vCPUs (AMD EPYC).", "pydefect, finite-size charge corrections, 13 runs: 2 to 5 s each on 4 vCPUs, summing to 41 s.", "Its runs, timed or not, include those on the perfect crystal, and the semilocal search for the defect's structures."]}}